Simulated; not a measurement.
{"molecule": "SO2F2", "what": "The cross section and rate for the ionisation of sulfuryl fluoride by electrons, with its polarisability, in the gas", "formula": "F2O2S", "about": "Each species is calculated as one molecule in vacuum, in its lowest form found. Molecules are chosen to fill series, and some have never been made.", "series": ["The ions of MO2F2, in the gas", "The ions of SO2X2, in the gas", "The ions of SOₙF2, in the gas", "The ions of SO2Fₙ, in the gas"], "method": {"structure": "The lowest form found of the neutral, a singlet, from starts that the learned potential OrbMol-v2 proposed. It was relaxed in ωB97X-D3(BJ), in PySCF.", "cross_section": "The binary-encounter-Bethe (BEB) model of Kim and Rudd (Phys. Rev. A 50, 3954), a formula with no fitted constant, on the binding and kinetic energies of Hartree–Fock orbitals from PySCF 2.15.1. Those are in def2-TZVP. The level with the largest share (100%) of the orbital that ωB97X-D3(BJ)'s ion lacks is moved to ωB97M-V's vertical ionisation energy, as is any that lies above that, and the others keep Hartree–Fock's energies, which are often too deep. The rates depend strongly on those levels, so they're rougher than the peak. It's the total over all the ions that a collision gives, but leaves out excitation followed by autoionisation. Orbitals of like energies are listed together. Atoms beyond Ne have that basis uncontracted, and SBKJC core potentials, after Huo and Kim (Chem. Phys. Lett. 319, 576). Ionisation from those cores is left out.", "on_G₀W₀'s_levels": "The same sum, on ωB97X-D3(BJ)'s orbitals in that basis, with their binding energies from PySCF's G₀W₀ (density-fitted, by analytic continuation), and with no level moved. Each estimates a band of the photoelectron spectrum, without spin–orbit coupling, though beyond about 20 eV a real band often breaks up into satellites. Levels that DFT puts deeper than 40 eV only keep DFT's energies, and are marked so. A level's make-up is Löwdin's, in the free atoms' orbitals.", "dipole_and_polarisability": "ωB97M-V without its VV10 term, in PySCF, with all electrons in x2c-TZVPPall and diffuse functions. The polarisability is the electronic part alone, from the dipole in small static fields."}, "checks_against_measurements": ["On 13 measured peak cross sections of main-group molecules (etchants, CO2 and halides of Si, Ga, Ge and Sn), BEB on Hartree–Fock's levels is off by a mean of 1.54 Å² (20.6%), and it misses the limits that were set beforehand (20% in values, 50% in their differences, and 85% of those with the right sign). Its mean signed error is -9.8%, and its largest is 3.71 Å². Its differences between related molecules are 38% off, and 10 of the 11 that are clearly not zero have the right sign. On those 13, BEB on G₀W₀'s levels is off by 22.7%, and misses the limits too. On 7 more (alcohols, oxides of nitrogen and C2H2), which are too few to judge, the two are off by 12.5% and 20.6%, or 16.1% and 19.5% with a rough value for SiMe4.", "The rates, and the cross sections away from the peak, aren't checked.", "On 240 measured photoelectron bands up to 20 eV, of 50 small closed-shell molecules with no metal (matched in order), G₀W₀ is off by a mean of 0.24 eV (1.6%) and at most 1.0 eV, which passes the limit of 3% that was set beforehand. On 58 measured first bands of closed shells, many with heavy atoms, G₀W₀ is off by a mean of 0.15 eV (1.3%) and at most 0.5 eV, which passes the limit of 3% that was set beforehand. Radicals' aren't checked.", "On 16 measured polarisabilities (of hydrides, halides, three metallocenes and OsO4), ωB97M-V is off by a mean of 0.31 Å³ (3.6%), which passes the limit of 6% that was set beforehand, as do its trends. It had no case like this one, so this counts as unchecked."], "vertical_ionisation_energy_eV": {"ωB97M-V": 13.45, "PBE0-D3(BJ)": 13.28, "r²SCAN-D4": 13.03, "B2GP-PLYP-D3(BJ)": 13.59, "CCSD(T)": 13.57}, "Hartree–Fock_orbitals_[binding_eV,kinetic_eV,electrons]": [[15.1, 67.0, 2, "moved to the ionisation energy"], [15.5, 65.0, 2], [16.8, 65.2, 2], [17.1, 62.1, 2], [18.7, 70.5, 2], [20.1, 90.4, 2], [20.6, 69.6, 2], [21.1, 84.0, 2], [22.5, 73.7, 4], [24.1, 69.2, 2], [27.0, 71.0, 2], [39.3, 71.8, 2], [41.4, 67.2, 2], [46.6, 104.1, 2], [48.4, 85.7, 2], [561.4, 794.5, 4], [718.8, 1013.4, 4]], "BEB_cross_section_Å²": {"15 eV": 0.0634, "20 eV": 0.581, "30 eV": 2.35, "50 eV": 4.6, "70 eV": 5.63, "100 eV": 6.14, "200 eV": 5.7, "500 eV": 3.78, "1000 eV": 2.41}, "its_peak": {"eV": 116, "Å²": 6.19}, "BEB_rate_coefficient_for_Maxwellian_electrons_m³_per_s": {"kT = 2 eV": {"value": 1.3e-17, "with_the_methods'_highest_and_lowest_ionisation_energies": [1.3e-17, 1.6e-17]}, "kT = 3 eV": {"value": 2.2e-16, "with_the_methods'_highest_and_lowest_ionisation_energies": [2.1e-16, 2.4e-16]}, "kT = 5 eV": {"value": 2.6e-15, "with_the_methods'_highest_and_lowest_ionisation_energies": [2.6e-15, 2.7e-15]}, "kT = 10 eV": {"value": 2.3e-14, "with_the_methods'_highest_and_lowest_ionisation_energies": [2.2e-14, 2.3e-14]}}, "on_G₀W₀'s_levels": {"G₀W₀_levels_[binding_eV,kinetic_eV,electrons,make-up]": [[13.6, 70.4, 2, "90% O 2p"], [14.1, 69.0, 2, "88% O 2p"], [15.3, 71.2, 2, "61% O 2p, 30% F 2p"], [15.6, 63.6, 2, "80% O 2p"], [16.9, 73.5, 2, "61% O 2p, 27% F 2p"], [17.7, 88.4, 2, "91% F 2p"], [18.4, 74.7, 2, "57% F 2p, 31% O 2p"], [18.4, 82.6, 2, "90% F 2p"], [19.9, 70.1, 4, "53% F 2p, 21% O 2p"], [21.9, 69.9, 2, "64% F 2p"], [24.2, 74.2, 2, "50% F 2p"], [33.9, 72.6, 2, "65% O 2s, 28% S 3p"], [35.7, 70.1, 2, "49% O 2s"], [40.3, 104.4, 2, "86% F 2s"], [40.9, 80.0, 2, "64% F 2s, 20% S 3s", "DFT's"], [524.6, 793.8, 4, "100% O 1s", "DFT's"], [676.5, 1012.8, 4, "100% F 1s", "DFT's"]], "BEB_cross_section_Å²": {"15 eV": 0.0842, "20 eV": 0.91, "30 eV": 3.1, "50 eV": 5.62, "70 eV": 6.71, "100 eV": 7.2, "200 eV": 6.56, "500 eV": 4.3, "1000 eV": 2.72}, "its_peak": {"eV": 110, "Å²": 7.22}, "BEB_rate_coefficient_for_Maxwellian_electrons_m³_per_s": {"kT = 2 eV": 2e-17, "kT = 3 eV": 3.2e-16, "kT = 5 eV": 3.6e-15, "kT = 10 eV": 2.9e-14}, "agreement": "Its first level, at 13.64 eV, is 1% above ωB97M-V's vertical ionisation energy. Its peak is 17% above that on Hartree–Fock's levels, and its rate at kT = 3 eV is 48% above theirs."}, "in_ωB97M-V": {"dipole_moment_D": 1.13, "mean_polarisability_Å³": 4.19}, "atoms_in_ωB97X-D3(BJ)_Å": "S 0.000 0.000 0.000; O 0.009 -1.018 -0.970; O -1.153 0.660 0.458; F 0.787 -0.501 1.228; F 1.032 1.069 -0.415", "run_times": ["ωB97X-D3(BJ) relaxations of a neutral species, with its vibrations, and its single points in four functionals and with spin–orbit coupling, and its ions at that structure, its Hartree–Fock orbitals and its dipole in small fields, in PySCF (5 atoms): 146 s on 4 vCPUs (AMD EPYC).", "ωB97X-D3(BJ) single points of a neutral and its cation, with the neutral's Hartree–Fock orbitals and G0W0 levels, in PySCF (5 atoms): 39 s on 4 vCPUs (AMD EPYC)."]}